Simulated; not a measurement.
{"formula": "Co3NiPt4", "space_group": "I4/mmm", "property": "phonon-limited electrical resistivity", "method": {"name": "Harmonic phonons and their coupling to each spin's electrons by linear response in PBEsol, without spin–orbit coupling, and then the Boltzmann equation with the spins held in the ground state's order, whose result our own script scales to the converged plasma energies", "program": "dft", "known_error": "It leaves out magnons and disorder of the spins, and in our tests it gave 0.24 to 0.79 times the measured resistivities of seven magnets that are ordered at 300 K, and Fe's current a polarisation of 21%, against 77% measured in a film (arXiv:2412.20531)."}, "notes": ["Ni and Pt are ordered here on sites with like surroundings, over which a real sample may mix them at random. The resistivity is the ordered model's. Scattering by disorder is left out, and can far outweigh the phonons', so the disordered alloy's may be many times higher.", "The mesh of phonons stands for a supercell 11 Å wide.", "The resistivity that is given without an axis is the inverse of the conductivity's mean over directions, any mean free path is a mean too, and each plasma energy a root mean square.", "The current is shared between the spins by Ziman's formula, as if only phonons scattered, and no collision flipped a spin.", "Magnons and disorder of the spins are left out. They add to the resistivity and mix the two spins' currents, the more so the nearer the ordering temperature is, which isn't calculated here. Spin–orbit coupling, which mixes the spins, is left out too, and may matter with Pt.", "A magnet's phonons are interpolated plainly, with no correction from the mesh for the Fermi surface, which can put λ a fifth or more off.", "These numbers are for spins that are held in order, which can itself make directions differ. If the real crystal orders only below 300 K, or not at all, then at 300 K its current isn't polarised, and any disordered moments may scatter more than the phonons do.", "It's in PBEsol since we don't run r²SCAN's linear response on magnets.", "The remaining notes are on the crystal's structure and ground state.", "r²SCAN can give a metal moments that are too large, or that the real one lacks, and can choose the wrong order."], "caution": "Some of these results are doubtful; see the notes after them.", "structure": {"cell": {"a": 3.811, "c": 14.669}, "sites": [["Co", "2a", 0, 0, 0], ["Co", "4e", 0, 0, 0.2512], ["Ni", "2b", 0, 0, 0.5], ["Pt", "8g", 0, 0.5, 0.1249]], "relaxed_in": "r²SCAN", "starting_structure": "a calculated one from the Alexandria database"}, "values": {"resistivity_300K_microohm_cm": 4.5, "resistivity_by_axis_300K_microohm_cm": {"a": 4.1, "c": 5.3}, "current_weighted_mean_free_path_300K_nm": 34, "currents_spin_polarisation_towards_the_majority_percent": 80, "largest_size_of_that_polarisation_along_any_direction_percent": 85, "carriers_by_spin": {"majority": {"plasma_energy_eV": 5.0, "states_at_fermi_level_per_eV_per_atom": 0.21, "electron_phonon_coupling_lambda": 0.12, "transport_electron_phonon_coupling": 0.12}, "minority": {"plasma_energy_eV": 3.5, "states_at_fermi_level_per_eV_per_atom": 0.86, "electron_phonon_coupling_lambda": 0.46, "transport_electron_phonon_coupling": 0.5}}}, "ground_state": {"method": "r²SCAN", "program": "dft", "energy_above_hull_meV_per_atom": 0, "magnetic_order": "ferromagnetic"}, "notes_on_the_results": {"notes": ["The values aren't for the structure given, but for the one to which it relaxes again in PBEsol, where its volume is 2.9% smaller. The moments within its atoms' spheres are 13% below the ground state's, and its net moment is 7.80 μB per formula unit, against the ground state's 8.71.", "Any mean free path isn't scaled to the converged plasma energies, and its convergence wasn't checked. With an eighth of the points on the mesh for the Fermi surface, the resistivity differs by up to 1%. For a spin that carries much of the current, the density of states on the mesh for the Fermi surface is 4% below the converged one, so λ is probably about as much too low. The phonons' own mesh wasn't refined. The phonons were calculated directly at none of the wavevectors that would double the primitive cell, so an instability there could be missed."]}, "run_times": {"this_property": ["PBEsol single point, 2 runs (8 atoms, spin-polarised): 12 s (100 k-points) and 41 s (972 k-points) on 4 vCPUs (Intel Xeon).", "PBEsol relaxation (8 atoms, 400 k-points, spin-polarised, 5 steps): 28 s on 4 vCPUs (Intel Xeon).", "PBEsol DFPT electron–phonon coupling with its ground state and Boltzmann resistivity (8 atoms, 9×9×9 k-mesh, 3×3×3 q-mesh, 22×22×22 fine k- and q-mesh, spin-polarised): 4.0 h on 60 vCPUs (Intel Xeon).", "Together these used 242 vCPU-hours."]}}